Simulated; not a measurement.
{"formula": "Ba3TiTa4O15", "space_group": "P4/mbm", "property": "refractive index and optical absorption", "method": {"name": "r²SCAN by independent particles, moved to HSE06's gap, without excitons, local fields, phonons or spin–orbit coupling", "program": "dft", "known_error": "In our tests on 54 crystals with direct gaps over 1.2 eV, it missed the refractive index measured below the gap by 3% on average, while Abbe numbers were about a quarter too high, and absorption near the edge was often only half the measured."}, "notes": ["The onsets share the error of HSE06's gap. In our tests on 25 oxides of early transition metals to which it gave 2 to 4 eV, HSE06 missed the measured gap, mostly an edge of absorption, by 0.4 eV on average, and was usually too wide.", "Coordinates of k are in the reciprocal axes of the conventional cell.", "The remaining notes are on the crystal's structure and ground state.", "The gap in r²SCAN is typically 20 to 30% too narrow, by our tests."], "values": {"refractive_index_at_long_wavelengths": 2.15, "electronic_permittivity": 4.62, "refractive_index_at_589_nm": 2.22, "refractive_index_at_589_nm_by_polarisation": {"across c": 2.19, "along c": 2.27}, "birefringence_at_long_wavelengths": 0.066, "birefringence_at_589_nm": 0.088, "abbe_number": 23, "onset_of_direct_absorption_at_1_per_μm_eV": 3.92, "onset_above_band_gap_eV": 0.34, "onset_of_direct_absorption_at_10_per_μm_eV": 4.13, "direct_absorption_at_589_nm_per_μm": 0, "efficiency_of_an_ideal_solar_cell_0.5_μm_thick_by_direct_absorption_percent": 0.1}, "structure": {"cell": {"a": 12.592, "c": 3.952}, "sites": [["Ba", "2a", 0, 0, 0], ["Ba", "4g", 0.1638, 0.6638, 0], ["Ti", "2c", 0, 0.5, 0.5], ["Ta", "8j", 0.0742, 0.2166, 0.5], ["O", "2d", 0, 0.5, 0], ["O", "4h", 0.2813, 0.7813, 0.5], ["O", "8i", 0.0793, 0.2063, 0], ["O", "8j", 0.0056, 0.6554, 0.5], ["O", "8j", 0.0669, 0.8584, 0.5]], "relaxed_in": "r²SCAN", "starting_structure": "a calculated one from the Materials Project"}, "ground_state": {"method": "r²SCAN", "program": "dft", "energy_above_hull_meV_per_atom": 9, "magnetic_order": "none"}, "notes_on_the_results": {"notes": ["Every transition is moved up by 0.99 eV, which makes the least direct gap 3.79 eV, as in HSE06. The band gap in HSE06 is 3.57 eV, and without phonons nothing is absorbed between the two.", "The transition across r²SCAN's least direct gap, at a point near k = (0.23, 0.22, 0), is weak: its Kane energy 2|p|²/m is 0.02 eV, as a mean over polarisations (0.00 across c and 0.06 along c). That is summed over the 2 transitions within about 0.03 eV of the lowest. The first transition at that point whose mean Kane energy is 1 eV or more lies 0.32 eV higher.", "Some polarisation reaches 1 per μm at 3.87 eV, and at 4.17 eV all of them do, a spread of 0.29 eV. By axis, it is first reached at 4.17 eV across c and 3.87 eV along c.", "Up to 11 eV, the mean ε₂, smoothed by 0.1 eV, has peaks of 6.2 at 6.9 eV and 4.1 at 10.2 eV."]}, "run_times": {"this_property": ["HSE06 single point with band energies (46 atoms, 20 k-points, bands at 5 k-points): 88 s on 32 vCPUs (Intel Xeon).", "r²SCAN single point with independent-particle optics (46 atoms, 32 k-points, 399 bands, k·p interpolation between the k-points): 4.4 min on 4 vCPUs (Intel Xeon).", "r²SCAN single point with independent-particle optics (46 atoms, 32 k-points, 1 k-point for the optics, 151 empty bands): 3.7 min on 4 vCPUs (Intel Xeon).", "Together these used 79 vCPU-minutes."]}}